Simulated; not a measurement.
{"formula": "Cs3(B12H12)Br", "space_group": "R-3m", "property": "orbital make-up of the electronic states", "method": {"name": "r²SCAN, with Löwdin's projections of the states", "program": "our DFT code", "known_error": "In our tests on 61 crystals, our DFT code and VASP agreed within 0.05 eV on a centre and 1 point on a share nine times in ten, but another choice of orbitals often changes a share by 10 to 60% of itself, and typically moves a centre by 0.1 eV, or by 0.3 for an early metal's d and 0.7 for a metal's p."}, "notes": ["Our DFT code projects the states on free atoms' orbitals, made orthogonal by Löwdin's method, and our own script averages over energy, so counts and shares are approximate.", "A shell's centre is the mean energy of the middle 80% of its filled states, over all its element's atoms, and its marks are the means around their 10% and 90% points. Its count includes its share of the bonds, so a formally empty shell has one too.", "Energies are from the valence-band top, and states are counted down to −12 eV, or −17 for Cs 5p, B 2p and Br 4p. A shell may have gaps between its marks, so its centre is a mean and needn't be a level. Weight in a distant band can pull a mark far out, and the centre too.", "The shares of the highest filled and the lowest empty state are means over any states that are degenerate with them. Those within 0.3 eV can differ, since a flatter band nearby can outweigh that state.", "The empty d shell of Cs isn't projected on, so the other atoms' shares take in part of that weight.", "These states are calculated without spin–orbit coupling, which would split Br 4p and Cs 5p.", "The remaining notes are on the crystal's structure and ground state.", "The gap in r²SCAN is typically 20 to 30% too narrow, by our tests."], "caution": "Some of these results are doubtful; see the notes after them.", "values": {"filled_shells": {"Cs 5p": {"electrons_per_atom": 6.0, "centre_eV": -6.57, "lower_mark_eV": -6.8, "upper_mark_eV": -5.8}, "B 2p": {"electrons_per_atom": 2.4, "centre_eV": null, "lower_mark_eV": null, "upper_mark_eV": -0.7}, "H 1s": {"electrons_per_atom": 1.0, "centre_eV": -2.95, "lower_mark_eV": -6.3, "upper_mark_eV": -0.8}, "Br 4p": {"electrons_per_atom": 5.8, "centre_eV": -0.22, "lower_mark_eV": -0.6, "upper_mark_eV": 0.0}}, "shares_within_0.3_eV_of_the_valence_band_top_percent": {"Br 4p": 91, "B 2p": 4, "H 1s": 1, "the rest": 4}, "shares_within_0.3_eV_of_the_conduction_band_bottom_percent": {"B 2p": 11, "H 1s": 10, "the rest": 78}, "shares_of_the_highest_filled_state_percent": {"Br 4p": 91, "B 2p": 4, "H 1s": 2, "the rest": 3}, "shares_of_the_lowest_empty_state_percent": {"H 1s": 10, "B 2p": 8, "the rest": 82}}, "structure": {"cell": {"a": 10.498, "c": 11.839}, "sites": [["Cs", "9d", 0.5, 0, 0.5], ["B", "18h", 0.0564, 0.9436, 0.3866], ["B", "18h", 0.0912, 0.9088, 0.5269], ["H", "18h", 0.0966, 0.9034, 0.3067], ["H", "18h", 0.1559, 0.8441, 0.5469], ["Br", "3a", 0, 0, 0]], "relaxed_in": "r²SCAN", "starting_structure": "a calculated one from the Materials Project"}, "ground_state": {"method": "r²SCAN", "program": "our DFT code", "energy_above_hull_meV_per_atom": 0, "magnetic_order": "none"}, "notes_on_the_results": {"notes": ["Part of B 2p lies far down, among the s bands, which pull its lower mark down to −8.4 eV, and can pull its centre too, which comes out at −2.76 eV, so neither is given as a value.", "The highest energy at which Cs 5p holds most of the states is −6.38 eV, and the next band begins 0.65 eV above that.", "The rest of the states lies in shells that aren't named, such as most elements' outer s, or in no orbital, as between the atoms. At the conduction-band bottom it is so large that the named shells are a poor description. Most metals' empty p shells aren't projected on, so their neighbours' counts and shares take in part of that weight."]}, "run_times": {"this_property": ["Our DFT code, r²SCAN single point with density of states (28 atoms, 4×4×4 k-mesh, 8×8×8 k-mesh for the density of states): 22 s on 16 vCPUs (AMD EPYC)."]}}